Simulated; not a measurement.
{"formula": "Cs2RbLuCl6", "space_group": "Fm-3m", "property": "Bader charges", "method": {"name": "r²SCAN+rVV10, with Bader's analysis of the density", "program": "our DFT code", "known_error": "In our tests on over 100 crystals, our DFT code's and VASP's mean charges of an element differed by 0.01 e in the median, and by about 0.3 e at most, in perchlorates, where our DFT code's match a calculation with all the electrons."}, "notes": ["A Bader charge is not an oxidation state: in a salt it's usually smaller, and in an alloy it also counts how the atoms share the space.", "Our own script averages the atoms' charges, and gives any maximum of the density on a bond between two like atoms of a non-metal or metalloid to those atoms.", "The remaining notes are on the crystal's structure and ground state.", "The gap of a halide in r²SCAN+rVV10 is typically 25 to 35% too narrow, by our tests."], "structure": {"cell": {"a": 11.202}, "sites": [["Cs", "8c", 0.25, 0.25, 0.25], ["Rb", "4a", 0, 0, 0], ["Lu", "4b", 0.5, 0.5, 0.5], ["Cl", "24e", 0.2713, 0, 0]], "relaxed_in": "r²SCAN+rVV10", "starting_structure": "a calculated one from the Materials Project"}, "values": {"mean_charges_e": {"Cs": 0.91, "Rb": 0.84, "Lu": 2.13, "Cl": -0.8}, "mean_basin_volumes_Å3": {"Cs": 43.7, "Rb": 25.0, "Lu": 12.9, "Cl": 36.9}}, "ground_state": {"method": "r²SCAN+rVV10", "program": "our DFT code", "energy_above_hull_meV_per_atom": 33, "magnetic_order": "none"}, "run_times": {"this_property": ["Our DFT code, r²SCAN+rVV10 single point with Bader charges (10 atoms, 5×5×5 k-mesh): 26 s on 4 vCPUs (Intel Xeon)."]}}